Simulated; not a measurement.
{"fragment": "N2O", "formula": "N2O", "face": "Cu(111)", "about": "Part of a network of reactions for the thermal atomic layer deposition of Cu on itself. The slab was cut from the crystal at rev-vdW-DF2's lattice (a = 3.608 Å), and is 6.2 Å thick, with its lowest 50% of atoms held. In rev-vdW-DF2's tests of this slab with Cl, CO and an adatom, a finer k-mesh than the energies' moved an energy of adsorption by up to 0.02 eV (1.4%), a wider cell (where the site was the same) by 0.03 eV (2.2%), and more held layers by 0.04 eV (3.0%), where the percentages are of those energies' mean size.", "method": "Plane-wave PAW DFT. rev-vdW-DF2 made the structures and vibrations, from starts that learned potentials proposed, and r²SCAN+rVV10, optB88-vdW and RPBE are single points on those structures. optB88-vdW is close kin to rev-vdW-DF2, so their agreement shows little, and RPBE has no dispersion, so it binds large fragments too weakly. A star marks what is adsorbed. Each fragment is alone in its cell on a clean face, where a film that grows is crowded and rough. Energies are electronic, with no zero-point energy unless they say so. The slab is Cu64, with its lowest 32 atoms held, in a cell of 0.90 nm² by 22.5 Å, with a dipole correction. Its k-mesh is 2×2 shifted for structures and 4×4 shifted for energies, which are extrapolated from a Gaussian smearing of 0.2 eV. Each energy had a search for lower electronic states. rev-vdW-DF2's also tested for a magnet, and the other methods have spin only where it found one. Free molecules and solids were relaxed in rev-vdW-DF2 too, in cells and meshes of their own, and each method has one cutoff for them and the slab. Atoms count as bonded within 1.22 times the sum of their covalent radii plus 0.1 Å, and hollows of different stacking aren't told apart. Wavenumbers are with the slab held still, so by the reduced mass the stretch of a bond to one of its atoms is too low, by up to about half where that atom is much the lighter.", "search": "The learned potential PET-MAD relaxed 112 starts, which were made by bringing the free molecule down onto the face, and as that could put its centre on the slab, 48 more that were docked. It then tried 64 changes to the lowest. Another learned potential relaxed 144 more starts. DFT relaxed 5 of the proposed structures.", "known_errors": ["Against 9 binding energies of H, O and small molecules on Ru, Rh and Ir, derived from measurements, the mean absolute error was 0.33 eV (29% of the mean size) in rev-vdW-DF2, 0.49 (43%) in r²SCAN+rVV10, 0.33 (29%) in optB88-vdW and 0.29 (25%) in RPBE. In rev-vdW-DF2, all of them were too strong. RPBE's error is mostly that of NH₃ and two alkanes, which it binds too weakly or not at all. In rev-vdW-DF2, 7 differences between them of over 0.2 eV (0.61 on average) were 25% off, and 100% had the right sign. So rev-vdW-DF2 missed our pass mark (0.2 eV and 25%, with differences under 50% off and 85% right in sign). Trends between faces are barely tested. No measured case had a halogen, a precursor or a large ligand, or was on Mo or a compound.", "A random 75 early fragments were searched again, about three times as hard and from another seed. In rev-vdW-DF2 that found a state over 0.1 eV lower (3% of a mean formation energy) in 6 of them, by at most 0.8 eV. The larger ones among them had had about 50 to 65 starts on PET-MAD, where later ones have 112."], "adsorption_energy_eV": {"reaction": "N2O(g) → N2O*", "rev-vdW-DF2": -0.15, "r²SCAN+rVV10": -0.22, "optB88-vdW": -0.2, "RPBE": 0.1, "range": "0.32 eV, 191% of their mean size (0.07 eV without RPBE)", "signs": "differ, but only by RPBE's"}, "formation_energy_eV": {"reaction": "2 NH3(g) + H2O(g) → N2O* + 4 H2(g)", "rev-vdW-DF2": 4.24, "r²SCAN+rVV10": 4.67, "optB88-vdW": 4.09, "RPBE": 4.46, "range": "0.58 eV, 13% of their mean size (0.58 eV without RPBE)", "signs": "agree"}, "desorption": {"about": "Whole, by detailed balance with an ideal gas, assuming that every collision sticks with no barrier, on 15 sites a nm². It may react sooner. The adsorbate's atoms vibrate harmonically on a rigid slab, with imaginary modes and those under 50 cm⁻¹ raised to that, which understates the entropy of what is loosely bound.", "°C": [200, 300, 400], "rev-vdW-DF2_zero_point_change_on_adsorbing_eV": 0.01, "free_energy_of_adsorption_at_10_Pa_eV": {"rev-vdW-DF2": [0.82, 1.01, 1.2], "r²SCAN+rVV10": [0.75, 0.94, 1.13], "optB88-vdW": [0.77, 0.96, 1.15]}, "log10_rate_constant_per_s": {"rev-vdW-DF2": [12.8, 12.9, 13.0], "r²SCAN+rVV10": [12.1, 12.3, 12.5], "optB88-vdW": [12.3, 12.5, 12.6], "range": [0.7, 0.6, 0.5]}, "unbound_at_this_structure_or_too_weakly_bound_for_a_rate_in": ["RPBE"]}, "in_rev-vdW-DF2": {"bonded": "no bond to the slab", "bonds_to_the_slab_Å": "none, and the nearest contact is 3.31 Å", "own_bonds_Å": {"N1–N2": 1.14, "N2–O3": 1.19}, "bader_charge_e": -0.04, "bader_charges_e": {"N1": 0.11, "N2": 0.21, "O3": -0.36}, "work_function_eV": {"clean": 5.02, "with_it": 4.93}, "largest_move_of_a_slab_atom_Å": 0.01, "wavenumbers_cm-1": "14i 8 24 37 46 560 576 1287 2251", "poses_and_their_eV_above_it_on_the_structures_mesh": [["no bond to the slab", 0.0], ["N to 1 Cu; O to 1 Cu", 0.18], ["N to 3 Cu; O to 1 Cu", 0.2], ["N to 3 Cu; O to 1 Cu", 0.26]], "structure_Å": "N1 0.00 0.00 3.30; N2 0.63 -0.95 3.31; O3 1.28 -1.94 3.30"}, "run_times": ["a search for a fragment's poses with the learned potential PET-MAD (67 atoms): 764 s on 16 vCPUs (Intel Xeon).", "relaxations with a learned potential, and not DFT (67 atoms): 28 s on one shared H100.", "rev-vdW-DF2 relaxation of a slab, 6 runs (64 to 67 atoms): 33 to 218 s each on 16 vCPUs (AMD EPYC, Intel Xeon).", "rev-vdW-DF2 single point on a slab, with a search for lower electronic states, 3 runs (64 to 67 atoms): 61 to 339 s each on 16 vCPUs (AMD EPYC, Intel Xeon).", "r²SCAN+rVV10 single point on a slab, with a search for lower electronic states, 2 runs (64 to 67 atoms): 156 to 256 s each on 16 vCPUs (AMD EPYC).", "optB88-vdW single point on a slab, with a search for lower electronic states, 2 runs (64 to 67 atoms): 51 to 104 s each on 16 vCPUs (AMD EPYC).", "RPBE single point on a slab, with a search for lower electronic states, 2 runs (64 to 67 atoms): 42 to 83 s each on 16 vCPUs (AMD EPYC, Intel Xeon).", "rev-vdW-DF2 force constants of an adsorbate by finite differences in the DFT code (67 atoms): 632 s on 16 vCPUs (Intel Xeon)."]}